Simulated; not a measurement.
{"material": "amorphous Si₅₃B₄₇ at 2.150 g/cm³", "family": "covalent amorphous films", "design": {"base": "B", "second": "Si", "second_percent": 53, "third": null, "third_percent": 0, "fourth": null, "fourth_percent": 0, "packing": 91}, "nominal_atomic_percent": {"B": 47.0, "Si": 53.0}, "method": "One cell of this glass, which learned potentials quenched from the melt and DFT then relaxed. One cell's values scatter about the glass's. Springs hindered gas molecules from forming while it was hot, and where there is Si they also hinder any O from bonding to C or H. The density is an input. So fast a quench leaves far more dangling bonds than a real film has, and the composition may really crystallise or unmix. VASP then calculated the cells in r²SCAN+rVV10 at one k-point, without spin. A cell counts as relaxed if no force is over 0.15 eV/Å. A learned potential proposes how the ions follow a strain or a field, and directions in which it slides are pinned. That can leave one cell's modulus a fifth too high. The moduli are Voigt's averages, an upper bound. Neighbours are counted within 0.4 Å of the sum of their covalent radii but not across four-membered rings, and their means are over the atoms other than hydrogen. The mean bond length averages each kind of bond's median, and leaves out bonds to hydrogen. The formation energy is from the elements' crystals and molecules, whose runs had their own cutoff and k-meshes, with no correction. The electrons' responses are plain r²SCAN's. The spectrum is of independent electrons on a finer mesh, with the empty bands raised by HSE06's shift. The index is at 633 nm, from ε∞ in a finite field, with that spectrum's dispersion. A defect's absorption can pull a cell's index below √ε∞.", "check_against_measurements": {"summary": "Against measurements on deposited films, at their measured densities, this method's mean error, and its root-mean-square error in a change, were: Young's modulus 15% high and 31% (9 cases, and 4 with no value); index 31% high and 76% (10 cases, and 7 with no value); dielectric constant κ 4% low and 23% (13 cases, and 1 with no value). Over amorphous materials of all sorts, they were 1% high and 2% for 50 bond lengths, and 1% high and 13% for 53 coordination numbers. The index did no better than predicting no change. No formation energy or thermal conductivity was compared.", "properties": {"Young's modulus": {"bar": "missed, with an error in a change of 31%, against a bar of 22% and 143% for predicting no change", "least_change_taken_as_resolved": "37%"}, "dielectric constant κ": {"bar": "missed, with an error in a change of 23%, against a bar of 15% and 40% for predicting no change", "least_change_taken_as_resolved": "27%"}, "mean bond length": {"bar": "missed, with an error in a change of 2.7% among films, against a bar of 2% and 22% for predicting no change", "least_change_taken_as_resolved": "4%"}, "mean coordination number": {"bar": "missed, with an error in a change of 13% (15% among films), against a bar of 10% and 69% for predicting no change", "least_change_taken_as_resolved": "17%"}}, "failed": {"refractive index": "an error in a change of 76%, against a bar of 3.5% and 18% for predicting no change"}}, "atoms_in_the_cell": {"B": 48, "Si": 54}, "density_g_per_cm3": 2.15, "youngs_modulus_gpa": 137.919, "mean_coordination": 4.706, "mean_bond_length_angstrom": 2.075, "formation_energy_ev_per_atom": 0.342, "pressure_gpa": -5.645, "bulk_modulus_gpa": 80.096, "shear_modulus_gpa": 56.85, "hse06_gap_between_levels_at_gamma_ev": 0.235, "failures": ["It gave no response to a field. Its gap in r²SCAN is under 0.25 eV, which is too narrow for a finite field."], "structure_from_the_learned_potential": {"cubic_cell_side_angstrom": 11.628, "positions_angstrom": {"B": [[5.779, 4.486, 3.815], [10.313, 10.837, 6.626], [10.747, 8.281, 3.977], [0.561, 9.336, 4.546], [9.971, 2.812, 7.232], [3.167, 1.108, 1.739], [3.559, 4.938, 8.304], [9.241, 1.385, 2.641], [11.057, 2.011, 8.427], [1.524, 3.906, 11.198], [8.382, 2.97, 2.753], [5.351, 2.41, 7.452], [3.844, 2.196, 6.569], [11.601, 2.42, 6.616], [10.187, 2.02, 5.643], [0.647, 5.737, 4.971], [9.486, 0.384, 5.618], [5.104, 2.922, 3.184], [0.115, 11.221, 7.438], [8.852, 11.618, 7.265], [9.301, 1.453, 8.272], [9.379, 2.807, 11.364], [4.055, 4.041, 4.098], [1.619, 6.712, 4.011], [3.288, 3.598, 5.672], [0.692, 1.161, 7.501], [6.035, 4.008, 7.16], [11.486, 6.546, 3.601], [4.249, 3.786, 7.258], [0.227, 0.475, 0.56], [11.384, 0.618, 5.883], [5.232, 1.34, 5.957], [5.836, 1.743, 4.334], [10.526, 1.411, 11.58], [8.707, 1.679, 6.569], [8.816, 2.162, 1.212], [1.949, 0.692, 0.621], [4.586, 2.232, 1.59], [1.991, 8.329, 4.525], [8.657, 3.888, 1.08], [8.788, 1.183, 11.432], [0.69, 8.089, 3.341], [11.425, 6.157, 1.853], [6.862, 3.132, 3.755], [1.792, 6.987, 5.734], [4.027, 2.185, 4.678], [1.131, 8.491, 6.134], [10.249, 11.475, 8.354]], "Si": [[4.984, 5.079, 5.708], [5.451, 9.724, 4.248], [11.212, 0.882, 2.485], [7.156, 8.064, 4.134], [1.35, 9.686, 7.712], [9.089, 9.146, 3.215], [11.163, 9.926, 9.472], [1.187, 3.82, 5.537], [10.241, 7.71, 9.334], [6.372, 0.043, 3.407], [8.083, 2.234, 9.686], [6.535, 10.09, 9.758], [7.36, 4.507, 8.669], [7.591, 11.212, 11.579], [7.281, 8.079, 6.583], [6.885, 4.838, 0.682], [8.716, 11.452, 3.783], [9.889, 5.535, 0.702], [0.825, 3.023, 3.224], [3.825, 7.11, 11.312], [6.988, 2.579, 5.932], [5.001, 3.418, 11.318], [11.209, 10.126, 0.246], [0.7, 11.399, 4.303], [10.559, 5.314, 9.953], [3.394, 6.424, 6.861], [3.582, 10.466, 7.913], [2.787, 2.511, 0.304], [9.404, 7.107, 7.214], [1.161, 4.621, 1.47], [5.298, 10.941, 6.299], [11.435, 3.006, 10.302], [7.065, 6.166, 10.369], [2.631, 0.937, 7.501], [3.172, 4.925, 10.342], [4.278, 6.895, 2.026], [5.565, 0.41, 1.23], [2.799, 5.335, 3.034], [10.681, 8.815, 5.977], [4.591, 11.417, 9.845], [5.039, 7.924, 7.623], [3.531, 11.016, 0.318], [8.872, 7.397, 11.242], [2.518, 1.203, 3.652], [8.946, 9.457, 0.854], [5.679, 1.923, 9.457], [7.277, 10.333, 7.477], [3.54, 8.813, 3.326], [0.551, 8.151, 1.332], [9.52, 4.763, 7.858], [10.141, 2.819, 3.817], [2.807, 8.837, 0.981], [6.341, 6.104, 2.75], [5.565, 7.901, 9.915]]}}, "structure_relaxed_by_dft": {"cubic_cell_side_angstrom": 11.628, "positions_angstrom": {"B": [[5.701, 4.464, 3.804], [10.391, 10.9, 6.542], [10.759, 8.218, 3.958], [0.558, 9.296, 4.519], [9.939, 2.889, 7.176], [3.242, 1.08, 1.695], [3.491, 4.942, 8.334], [9.196, 1.225, 2.486], [11.006, 2.213, 8.417], [1.626, 3.881, 11.214], [8.304, 2.86, 2.912], [5.229, 2.356, 7.516], [3.705, 2.122, 6.623], [11.562, 2.407, 6.608], [10.181, 2.027, 5.587], [0.564, 5.721, 4.978], [9.415, 0.395, 5.58], [5.082, 2.928, 3.197], [0.31, 11.38, 7.088], [8.958, 0.057, 7.291], [9.291, 1.544, 8.262], [9.011, 2.561, 11.382], [3.986, 4.023, 4.1], [1.618, 6.663, 4.016], [3.223, 3.568, 5.676], [0.571, 1.176, 7.879], [5.943, 3.98, 7.147], [11.483, 6.515, 3.568], [4.118, 3.719, 7.307], [0.301, 0.501, 0.468], [11.243, 0.63, 5.652], [5.15, 1.302, 6.005], [5.742, 1.719, 4.397], [10.665, 1.565, 11.52], [8.689, 1.703, 6.557], [8.524, 2.369, 1.346], [2.029, 0.64, 0.543], [4.598, 2.265, 1.595], [1.987, 8.287, 4.531], [8.64, 3.973, 0.787], [9.046, 1.027, 0.501], [0.705, 8.05, 3.328], [11.412, 6.154, 1.78], [6.792, 3.064, 3.807], [1.78, 6.969, 5.73], [3.958, 2.182, 4.679], [1.149, 8.501, 6.107], [10.6, 0.107, 8.301]], "Si": [[4.893, 5.004, 5.732], [5.441, 9.693, 4.32], [11.232, 0.861, 2.38], [7.145, 8.034, 4.166], [1.394, 9.777, 7.632], [9.072, 9.074, 3.238], [11.308, 10.039, 9.445], [1.142, 3.789, 5.543], [10.332, 7.838, 9.216], [6.308, 0.01, 3.453], [8.005, 2.371, 9.618], [6.684, 10.129, 9.858], [7.295, 4.526, 8.601], [7.689, 11.135, 0.15], [7.287, 8.155, 6.616], [6.84, 4.897, 0.621], [8.618, 11.378, 3.781], [9.971, 5.49, 0.588], [0.817, 3.028, 3.204], [3.862, 7.117, 11.322], [6.886, 2.526, 5.991], [5.044, 3.44, 11.319], [11.288, 10.094, 0.224], [0.69, 11.355, 4.188], [10.624, 5.504, 9.828], [3.406, 6.428, 6.885], [3.665, 10.362, 8.038], [2.879, 2.489, 0.284], [9.39, 7.171, 7.154], [1.194, 4.61, 1.473], [5.315, 10.919, 6.381], [11.562, 3.06, 10.318], [7.029, 6.184, 10.308], [2.51, 0.875, 7.703], [3.238, 4.924, 10.365], [4.325, 6.901, 2.044], [5.595, 0.429, 1.262], [2.818, 5.357, 3.001], [10.696, 8.873, 5.962], [4.683, 11.355, 9.922], [5.021, 7.988, 7.666], [3.602, 10.952, 0.367], [8.926, 7.354, 11.034], [2.483, 1.176, 3.577], [9.043, 9.308, 0.85], [5.669, 1.883, 9.507], [7.369, 10.388, 7.553], [3.555, 8.777, 3.391], [0.572, 8.106, 1.324], [9.463, 4.839, 7.779], [10.126, 2.766, 3.732], [2.847, 8.819, 1.049], [6.37, 6.063, 2.771], [5.593, 7.986, 9.952]]}}, "run_times": ["melt and quenches on learned NEPs in LAMMPS, and an anneal on PET-MAD-S 1.6, 6 runs (98 to 102 atoms): 4,893 to 5,817 s each on 4 vCPUs (AMD EPYC).", "r²SCAN+rVV10 relaxation in VASP, 6 runs (98 to 102 atoms): 271 to 892 s each on 16 vCPUs (AMD EPYC, Intel Xeon).", "r²SCAN response to a field in VASP (98 atoms): 571 s on 16 vCPUs (Intel Xeon).", "r²SCAN+rVV10 force constants in VASP (98 atoms): 341 s on 16 vCPUs (Intel Xeon).", "r²SCAN+rVV10 elastic constants in VASP, 6 runs (98 to 102 atoms): 640 to 1,006 s each on 16 vCPUs (AMD EPYC, Intel Xeon).", "HSE06 levels in VASP, 4 runs (98 to 102 atoms): 50 to 81 s each on 16 vCPUs (AMD EPYC, Intel Xeon).", "r²SCAN optical spectrum in VASP, 4 runs (98 to 102 atoms): 179 to 299 s each on 16 vCPUs (AMD EPYC, Intel Xeon).", "r²SCAN response to a field in VASP, with no result, 3 runs: 26 to 53 s each on 16 vCPUs (AMD EPYC, Intel Xeon)."]}